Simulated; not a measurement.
{"formula": "K2AgAuS2", "space_group": "C2/m", "property": "spin–orbit splittings at the band edges", "method": {"name": "r²SCAN with spin–orbit coupling", "program": "dft", "known_error": "In our tests on 11 semiconductors with no atom heavier than tellurium, r²SCAN's split-off energies were typically 5% under the measured ones (in Carrier and Wei, arXiv:cond-mat/0403409), while its gaps are usually too narrow, and its spin splittings have had only one test against measurement (Sakano et al., arXiv:1205.3005)."}, "notes": ["The bands, and so the gap, were made self-consistent with spin–orbit coupling, with no atom moved.", "The crystal has an inversion, which with time reversal keeps every level twofold, so no band's spins are split.", "Coordinates of k are in the reciprocal axes of the conventional cell.", "The remaining notes are on the crystal's structure and ground state.", "r²SCAN+rVV10 puts Cu's and Ag's filled d levels too high, so such a compound's gap is typically 0.6 to 1.1 eV too narrow, and can close."], "values": {"r²SCAN_gap_without_the_coupling_eV": 2.48, "r²SCAN_gap_with_the_coupling_eV": 2.38, "valence_top_at": "zone-boundary point k = (1, 0, 0)", "conduction_bottom_at": "near k = (0.12, 0, −0.03)", "valence_spin_splitting_meV": 0, "valence_spin_splitting_coefficient_α_eV_Å": 0, "conduction_spin_splitting_meV": 0, "conduction_spin_splitting_coefficient_α_eV_Å": 0}, "structure": {"cell": {"a": 7.999, "b": 6.268, "c": 6.177, "beta": 91.76}, "sites": [["K", "4i", 0.3701, 0, 0.2583], ["Ag", "2a", 0, 0, 0], ["Au", "2c", 0, 0, 0.5], ["S", "4i", 0.2216, 0, 0.7529]], "relaxed_in": "r²SCAN+rVV10", "starting_structure": "a calculated one from the Open Quantum Materials Database"}, "ground_state": {"method": "r²SCAN+rVV10", "program": "dft", "energy_above_hull_meV_per_atom": 3, "magnetic_order": "none"}, "notes_on_the_results": {"notes": ["Without the coupling, neither edge is a threefold level that lies clear of the other bands, so no split-off energy is given."]}, "run_times": {"this_property": ["r²SCAN single point, 2 runs (6 atoms): 5 s (240 k-points) and 7 s (60 k-points) on 4 vCPUs.", "r²SCAN single point with band energies, 3 runs (6 atoms, 60 k-points): from 7 s (bands at 114 k-points) to 7 s (bands at 29 k-points) on 4 vCPUs, summing to 21 s.", "r²SCAN+SOC single point with band energies (6 atoms, 60 k-points, with a search for the band edges over many further k-points): 12 s on 16 vCPUs (Intel Xeon).", "Together these used 5.4 vCPU-minutes."]}}